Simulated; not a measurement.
{"title": "Diffusion of Ir through ZrC, by C vacancies", "series": ["Guests in ZrC, on the C site", "Ir in conducting carbides, on a non-metal's site"], "method": "Plane-wave PAW DFT in our DFT code, in a neutral periodic cell of the ideal crystal, of fixed size, at 0 K, with no zero-point energy or spin–orbit coupling. The learned potential PET-OMat-S 1.0 proposed starting structures, and gives none of the values. r²SCAN relaxed them with quicker settings: a 2×2×2 k-mesh, a smearing of 0.2 eV, coarser grids, larger cores for a host's late metals, and plane waves that fade out around 390 eV. r²SCAN's energies are single points at those structures, on a 5×5×5 mesh (interpolated from a coarser one) with that cutoff at 570 eV and a search for lower electronic and magnetic states, and are extrapolated from a smearing of 0.1 eV to none. PBEsol, RPBE and optB86b-vdW gave single points on the coarse mesh, with spin only where r²SCAN has moments and with those structures stretched to each one's own lattice, and take r²SCAN's correction for the mesh.", "search": "The potential found 7 forms and tried 50 paths between them. r²SCAN then made 8 relaxations, screened the saddles that could matter by single points, and made 2 climbing-image elastic bands, from bent starts. No saddle's vibrations were calculated. The search allows one vacancy, within 6.0 Å of the guest, and at most one host atom on a wrong site, so it leaves out clusters of vacancies. This is diffusion through the perfect lattice, while in a real film grain boundaries are often much faster.", "definitions": "The migration barrier is the highest saddle of the lowest path found on which the guest can travel without end, over the defect's lowest form. The pair has to travel as a whole, so the vacancy must also get round the guest, or leave it and come back. A binding energy is positive where the two attract. The activation energies are the highest saddle over the lone guest on its site, with and without the cost of making the vacancy, and hold at low temperature while few guests are paired. But where a vacancy costs less than the binding energy, most guests on these sites are paired in equilibrium, so the one with equilibrium vacancies counts from the pair, and equals the migration barrier. Clusters aren't allowed for. A guest that prefers another sort of site has to pay that difference too. A removed host atom goes to a reservoir at either of two limits. Each is where the host meets that pure element (hexagonal close-packed Zr; diamond) or, if that comes first, where the other element's vacancies cost nothing. Each method has its own limits, which are named as in r²SCAN. These are outer bounds, which ignore antisites, the host's other compounds and any that the guest would form. A relaxation volume is by how much the defect would swell a free crystal, and directions are on the conventional cell's three axes.", "known_errors": "Against measurements, the main method's activation energies with equilibrium vacancies, taken at a pure element's chemical potential or midway between the two and not at these records' narrower limits, were 51% off on average (2.25 eV, and at worst 101% too high, for Mo in MoSi₂) for 10 cases in TiC, ZrC, NbC, NiAl, MoSi₂, TiSi₂, CoSi₂ and TiN, and 9 were too high. That misses our mark for the values. The other functionals erred alike. The cell's size and the search's limits explain a part. The rest, which wasn't tested, is probably that real samples are off stoichiometry, and diffuse by clusters of defects or along boundaries. So diffusion in a real film may be many decades faster. The barrier wasn't checked apart from the other terms. In tests, a final mesh 1.6 times as dense moved 9 barriers by 0.01 eV on average (0.4% of their size, and 0.03 eV at most), and 21 vacancies' formation energies by 0.03 eV on average (1.4% of their size, and 0.13 eV at most). Cells of twice the size moved 14 barriers by 0.09 eV on average (3.0% of their size, and 0.39 eV at most), and 12 vacancies' formation energies by 0.07 eV on average (2.3% of their size, and 0.29 eV at most). VASP in our DFT code's place moved 7 barriers by 0.01 eV on average (0.3% of their size, and 0.02 eV at most), and 4 vacancies' formation energies by 0.01 eV on average (0.3% of their size, and 0.02 eV at most). The search can miss a lower path or form. Of 53 routes that a test searched again, twice as hard and with other potentials, 4 ended with a saddle or a resting form over 0.1 eV lower, and 2 with one that much higher, by up to 23% of the barrier. Binding energies are less sure in proportion. The denser mesh moved 7 of them by 0.03 eV on average (9% of their size, and 0.06 eV at most), and the larger cells moved 10 by 0.04 eV (10%, and 0.14 eV at most).", "host": {"name": "ZrC", "structure": "rock salt", "space_group": "Fm-3m (225)", "r²SCAN lattice constants, Å": [4.712, 4.712, 4.712], "r²SCAN bulk modulus, GPa": 230, "supercell": "128 sites, at least 13.33 Å from their images", "formation energy, eV per atom": {"r²SCAN": -1.06, "PBEsol": -0.93, "RPBE": -0.92, "optB86b-vdW": -0.99}, "r²SCAN mean Bader charges, e": {"Zr": 2.0, "C": -2.0}, "r²SCAN chemical potentials, in eV from the pure elements'": {"Zr-rich (where C vacancies cost nothing)": {"Zr": -0.98, "C": -1.14}, "C-rich": {"Zr": -2.13, "C": 0.0}}}, "values": {"migration barrier, eV": {"r²SCAN": 2.8, "PBEsol": 2.56, "RPBE": 2.45, "optB86b-vdW": 2.74}, "vacancy's formation energy, eV": {"against pure C": {"r²SCAN": 1.14, "PBEsol": 0.97, "RPBE": 0.88, "optB86b-vdW": 1.19}, "Zr-rich (where C vacancies cost nothing)": {"r²SCAN": 0.0, "PBEsol": 0.0, "RPBE": 0.0, "optB86b-vdW": 0.0}, "C-rich": {"r²SCAN": 1.14, "PBEsol": 0.97, "RPBE": 0.88, "optB86b-vdW": 1.19}}, "activation energy with equilibrium vacancies, eV": {"Zr-rich (where C vacancies cost nothing)": {"r²SCAN": 2.8, "PBEsol": 2.56, "RPBE": 2.45, "optB86b-vdW": 2.74}, "C-rich": {"r²SCAN": 3.59, "PBEsol": 3.12, "RPBE": 2.95, "optB86b-vdW": 3.54}}, "binding energy of the lowest pair, eV": {"r²SCAN": 0.36, "PBEsol": 0.41, "RPBE": 0.38, "optB86b-vdW": 0.39}, "activation energy at a fixed concentration of vacancies, eV": {"r²SCAN": 2.45, "PBEsol": 2.15, "RPBE": 2.07, "optB86b-vdW": 2.35}, "r²SCAN binding energy of a pair 5.77 Å apart, partly with the quicker settings, eV": 0.1, "the path's highest hop that moves the guest": {"in which": "the guest moves 2.96 Å", "its top over the lowest pair, eV": {"r²SCAN": 1.1, "PBEsol": 1.05, "RPBE": 1.0, "optB86b-vdW": 1.16}}, "directions": "That barrier is for travel in all three dimensions.", "agreement": "r²SCAN, PBEsol, RPBE and optB86b-vdW put the migration barrier from 2.45 to 2.80 eV, a spread of 12% of r²SCAN's value."}, "rates": {"about": "Each is log₁₀ of a rate in s⁻¹, as ν exp(−E/kT) with that functional's energy. ν is 10 THz, the frequency in a sine-shaped well of the limiting hop's r²SCAN height, length and mass. That leaves out the entropy and the number of equivalent hops, which can add two or more decades, and an error of 0.1 eV is 0.75 decades at 400 °C.", "one pair's passages over the highest saddle": {"100 °C": {"r²SCAN": -24.9, "PBEsol": -21.6, "RPBE": -20.1, "optB86b-vdW": -24.0}, "400 °C": {"r²SCAN": -8.0, "PBEsol": -6.2, "RPBE": -5.4, "optB86b-vdW": -7.5}, "800 °C": {"r²SCAN": -0.2, "PBEsol": 1.0, "RPBE": 1.5, "optB86b-vdW": 0.1}}}, "the lowest form, in r²SCAN": {"form": "The guest is on a site of C, 0.19 Å from its centre. Empty site: C (3.1 Å from the guest).", "guest's nearest atoms' distances, Å": {"Zr": [2.47, 2.47, 2.54, 2.54, 2.61, 2.61]}, "guest's moment, μB": 0.0, "relaxation volume, Å³": 17.3, "atoms around the guest (x y z from it, Å)": "Zr -0.01 -0.28 2.45; Zr -0.01 2.45 -0.28; Zr 2.53 -0.15 -0.15; Zr -2.53 -0.14 -0.14; Zr -0.01 -0.13 -2.60; Zr -0.01 -2.60 -0.13; C 2.36 2.25 -0.13; C 2.36 -0.13 2.25; C -2.37 2.25 -0.13; C -2.37 -0.13 2.25; C -0.01 2.28 -2.50; C -0.01 -2.50 2.28; C 2.37 -0.13 -2.50; C 2.37 -2.50 -0.13; C -2.38 -0.13 -2.50; C -2.38 -2.50 -0.13"}, "the highest saddle, in r²SCAN": {"on a hop in which": "an atom of C moves 3.34 Å", "that atom's nearest atoms' distances, Å": {"Ir": [2.04], "Zr": [2.15, 2.22, 2.24], "C": [2.25]}, "guest's nearest atoms' distances, Å": {"C": [2.04], "Zr": [2.5, 2.53, 2.55, 2.55, 2.62, 2.62]}, "guest's Bader charge, e": -1.33, "guest's Bader volume, Å³": 20.6, "guest's moment, μB": 0.0, "relaxation volume, Å³": 23.2, "atoms around the guest (x y z from it, Å)": "C 0.88 1.27 1.32; Zr -0.07 2.48 -0.30; Zr -2.53 -0.14 -0.12; Zr 2.53 -0.25 -0.13; Zr -0.03 -0.35 2.53; Zr 0.03 -0.12 -2.61; Zr 0.03 -2.62 -0.10; C -2.33 2.26 -0.12; C -2.35 -0.14 2.27; C 2.37 -0.13 2.25; C 0.02 2.27 -2.51; C -2.36 -0.12 -2.48; C 0.01 -2.55 2.29; C 2.38 -0.11 -2.47; C 2.40 -2.49 -0.11; C -2.37 -2.51 -0.10"}, "path": {"about": "Energies here are r²SCAN's with the quicker settings, over form A, which is the lowest with the final ones. These hops can be repeated without end, and each round advances the guest by 1.67 Å along [1 1 0] on average.", "forms": {"A": {"energy, eV": 0.0, "form": "The guest is on a site of C, 0.19 Å from its centre. Empty site: C (3.1 Å from the guest)."}}, "hops": [{"from": "A", "to": "A", "in which": "an atom of C moves 3.34 Å", "top, eV": 2.79}, {"from": "A", "to": "A", "in which": "the guest moves 2.96 Å", "top, eV": 1.08}]}, "run_times": ["r²SCAN relaxation of the perfect supercell, in our DFT code (128 atoms): 56 s on 16 vCPUs (AMD EPYC).", "r²SCAN single points at the full cutoff, on the fine mesh with a search for lower electronic states, and on the coarse mesh, in our DFT code, 6 runs (127 to 128 atoms): 30 to 44 s each on one H100.", "single points in PBEsol, RPBE, optB86b-vdW, in our DFT code, 4 runs (127 to 128 atoms): 10 to 20 s each on one H100.", "relaxations of a reference crystal or molecule in each functional, in our DFT code, 8 runs (1 to 8 atoms): 8 to 30 s each on 8 vCPUs (AMD EPYC, AMD EPYC 9755, Intel Xeon, Intel Xeon 6975P-C).", "a search for forms and paths with the learned potential PET-OMat-S 1.0, which only proposes structures (127 atoms): 999 s on 8 vCPUs (AMD EPYC).", "a stretch of the search for the lowest path, which is many r²SCAN relaxations and elastic bands, in our DFT code (127 atoms): 190 s on one H100.", "a search for single sites' forms with the learned potential PET-OMat-S 1.0, which only proposes structures, 2 runs (127 to 128 atoms): 68 to 507 s each on 4 vCPUs (AMD EPYC).", "r²SCAN relaxations of one site, in our DFT code, 2 runs (127 to 128 atoms): 49 to 221 s each on 8 vCPUs (AMD EPYC, AMD EPYC 9755)."]}